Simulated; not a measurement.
{"formula": "SmTe", "space_group": "Fm-3m", "property": "the elastic constants, and the bulk, shear and Young's moduli, in a hybrid", "method": {"name": "small strains in a hybrid, starting from the crystal as relaxed in r²SCANh", "program": "dft", "run_in": "r²SCANh", "as_run": ["There are no elastic constants in r²SCANh. It has little or no gap there, and r²SCAN, which puts its 4f levels at the Fermi level, can't correct its stresses for the coarse k-mesh."], "in_general": "The crystal is strained slightly along each independent direction, in the hybrid that relaxed it and its own magnetic order. Each cell's atoms are relaxed on a coarse k-mesh, and r²SCAN's change of stress on a fine one corrects for that, except in a magnetic or correlated insulator, or where a strain nearly closes r²SCAN's gap. The moduli are Hill's means at 0 K. The DFT code relaxes the crystal and each strained cell's atoms, and gives the stresses. Our own scripts combine them and fit the constants.", "caveats": ["Its ground states have the 4f electrons of Sm in the valence, without multiplets, so a moment is a spin moment alone. The real Sm²⁺ ion has no moment in its ground state, since its orbital moment cancels its spin. So the magnetic order here isn't real, though in our tests with r²SCAN+U it moved the gap by 0.5 eV."]}, "values": {"bulk_modulus_in_GPa": null, "shear_modulus_in_GPa": null, "Young's_modulus_in_GPa": null}, "structure": {"cell": {"a": 6.605}, "sites": [["Sm", "4a", 0, 0, 0], ["Te", "4b", 0.5, 0.5, 0.5]], "relaxed_in": "r²SCANh", "starting_structure": "a measured one from the Crystallography Open Database"}, "notes_on_the_results": {"notes": ["There are no elastic constants in r²SCANh. It has little or no gap there, and r²SCAN, which puts its 4f levels at the Fermi level, can't correct its stresses for the coarse k-mesh."]}}